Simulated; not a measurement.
{"formula": "LiCe2In3", "space_group": "P6_3/mmc", "property": "orbital make-up of the electronic states", "method": {"name": "r²SCAN, with Löwdin's projections of the states", "program": "our DFT code", "known_error": "In our tests on 61 crystals, our DFT code and VASP agreed within 0.05 eV on a centre and 1 point on a share nine times in ten, but another choice of orbitals often changes a share by 10 to 60% of itself, and typically moves a centre by 0.1 eV, or by 0.3 for an early metal's d and 0.7 for a metal's p."}, "notes": ["Our DFT code projects the states on free atoms' orbitals, made orthogonal by Löwdin's method, and our own script averages over energy, so counts and shares are approximate.", "A shell's centre is the mean energy of the middle 80% of its filled states, over all its element's atoms, and its marks are the means around their 10% and 90% points. Its count includes its share of the bonds, so a formally empty shell has one too.", "Energies are from the Fermi level, and states are counted down to −12 eV, or −17 for Ce 5d, In 5s and In 5p. A shell may have gaps between its marks, so its centre is a mean and needn't be a level. Weight in a distant band can pull a mark far out, and the centre too.", "Densities of states are of both spins, and are converged to about 5%, except beside narrow peaks and in dips. Those at the Fermi level are averaged over about 0.1 eV, so beside a steep edge they take in its tail.", "The rest of the states lies in shells that aren't named, such as most elements' outer s, or in no orbital, as between the atoms. Most metals' empty p shells aren't projected on, so their neighbours' counts and shares take in part of that weight.", "The d shell of Ce is wide enough to take in part of the neighbours' states, so its weight in the filled states and at the Fermi level can be too high.", "These states are calculated without spin–orbit coupling, which would split Ce 4f and In 5p.", "The remaining notes are on the crystal's structure and ground state.", "r²SCAN leaves the 4f electron of trivalent Ce at the Fermi level, which can make an insulator a metal. A partly filled 4f shell has several states in r²SCAN, and a calculation can end in one that is up to 0.1 eV per atom above the lowest.", "r²SCAN can give a metal moments that are too large, or that the real one lacks, and can choose the wrong order."], "caution": "The crystal's structure or ground state is in some doubt; see the notes after the results.", "values": {"filled_shells": {"Ce 5d": {"electrons_per_atom": 2.2, "centre_eV": -1.52, "lower_mark_eV": -5.0, "upper_mark_eV": -0.3}, "Ce 4f": {"electrons_per_atom": 1.1, "centre_eV": -0.41, "lower_mark_eV": -1.0, "upper_mark_eV": -0.2}, "In 5s": {"electrons_per_atom": 1.1, "centre_eV": -5.43, "lower_mark_eV": -7.5, "upper_mark_eV": -2.5}, "In 5p": {"electrons_per_atom": 2.2, "centre_eV": -2.05, "lower_mark_eV": -5.9, "upper_mark_eV": -0.4}}, "states_at_the_fermi_level_per_eV_per_atom": 0.62, "mean_states_per_eV_per_atom_in_ranges_from_the_fermi_level": {"−1.5 to 0 eV": 0.93, "−0.3 to 0 eV": 0.95, "0 to 0.3 eV": 0.57, "0 to 1.5 eV": 2.1}, "shares_at_the_fermi_level_percent": {"Ce 5d": 39, "Ce 4f": 27, "In 5p": 27, "In 5s": 3, "the rest": 4}, "states_at_the_fermi_level_per_eV_per_atom_of_its_element": {"Ce 5d": 0.73, "Ce 4f": 0.51, "In 5s": 0.032, "In 5p": 0.34}}, "structure": {"cell": {"a": 6.19, "c": 9.163}, "sites": [["Li", "2a", 0, 0, 0], ["Ce", "4f", "1/3", "2/3", 0.0827], ["In", "6h", 0.8306, 0.6612, 0.25]], "relaxed_in": "r²SCAN", "starting_structure": "a calculated one from the Open Quantum Materials Database"}, "ground_state": {"method": "r²SCAN", "program": "our DFT code", "energy_above_hull_meV_per_atom": 0, "magnetic_order": "antiferromagnetic", "kind_of_order_is_decided_in_this_method": false}, "notes_on_the_results": {"notes": ["Within 1.5 eV of the Fermi level the density of states, per eV and atom and averaged over about 0.1 eV, is highest (4.96) at the upper end of that range. Within 1.5 eV of the Fermi level it is lowest (0.54) at +0.15 eV.", "The remaining notes are on the crystal's structure and ground state.", "The magnetic order is undecided, since the lowest states are too close to rank with confidence.", "Against the structure on which the magnetic orders were first compared, the lowest one's relaxation strains the crystal by up to 2.5% and shifts atoms by up to 0.09 Å."]}, "run_times": {"this_property": ["Our DFT code, r²SCAN single point with density of states (24 atoms, 96 k-points, 462-point k-mesh for the density of states, spin-polarised): 4.6 min on 16 vCPUs (Intel Xeon)."]}}